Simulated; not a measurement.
{"subject": "Diffusion of one Ru adatom at an A step (with a square microfacet) of Ir(111)", "series": ["Adatoms at an A step (with a square microfacet) of Ir(111), in which the adatom changes", "Ru adatoms at an A step (with a square microfacet) of metals' close-packed faces, in which the substrate's metal changes"], "substrate": "The cell has Ir₈₀ and one adatom, in 10.84 × 11.18 Å at 90°, and is 24.3 Å high. It was cut from the fcc crystal (a = 3.834 Å in r²SCAN+rVV10), with close-packed rows along x, and its lowest 40 atoms are held. The slab is the vicinal (3 2 2) face, whose straight steps have no kinks and lie only four or five rows apart. The clean slab was relaxed in each semilocal method, also from one random shake, which found nothing lower by over 0.02 eV. No other reconstruction was tried, whatever the real face does.", "method": {"r²SCAN+rVV10": "Plane-wave PAW in the DFT code, with a cutoff of 570 eV (the middle of a smooth one), 3 × 3 k-points centred on Γ, Gaussian smearing of 0.15 eV extrapolated to zero, and a dipole correction. Spin is collinear, with a free moment. Each site and saddle is converged to 0.03 eV/Å on DFT's own forces, and each saddle's DFT curvature along its path is negative or nearly zero, unless a doubt says otherwise. Forces had an SCF tolerance of 1e-6 eV an atom, which is looser than the default. Each energy had the default, and the program's search for lower electronic states.", "PBEsol": "Converged in the same way at its own lattice constant (-0.1%), with a cutoff of 420 eV. Its points began at r²SCAN+rVV10's, and it had no search of its own for other sites or paths.", "RPBE": "Converged in the same way at its own lattice constant (+1.4%), with a cutoff of 420 eV. Its points began at r²SCAN+rVV10's, and it had no search of its own for other sites or paths.", "search": "The learned potential PET-MAD-S v1.6.0 and then PET-OMat-S v1.0.0, corrected to this case's 35 r²SCAN+rVV10 points, proposed the structures. From 18 unlike places it found 6 sites and traced 4 paths between sites, and 3 exchanges with one surface atom, of which DFT followed the lowest if it came within about 0.6 eV of the hops. Every energy here is DFT's, but which sites a saddle joins, and the stability of each point in other directions, rest on that corrected potential.", "left_out": "The energies have no zero-point or thermal part, and no spin–orbit coupling. The cell is neutral, and the surface has no defects but those named."}, "known_errors": ["Against 5 measured barriers along steps, r²SCAN+rVV10's median error is 35% (0.27 eV), and against 10 measured Ehrlich–Schwoebel barriers it is 0.15 eV (120% of their mean size), with 0.68 eV the worst. PBEsol's are 39% and 136%, and RPBE's 30% and 98%. Always guessing the median measured value would err by 18% and 0.05 eV (44%), so both miss our marks. It was noticed afterwards that one measured descent probably counts from a trap at the step's brink. Counted so, r²SCAN+rVV10's median error falls to 0.10 eV (85%), which still misses. Real steps have kinks, at which descent can be easier. On flat faces, mostly of metals, r²SCAN+rVV10's barriers have a median error of 26% against 87 measurements, which misses our mark of 20%.", "Against 26 measured adsorption energies of metal atoms, nearly all on metals, r²SCAN+rVV10's median error is 26% (0.53 eV; always guessing the measured median gives 15%), and it binds too strongly in 21. That misses our mark of 10%.", "A harder search from other starts, begun on another potential, was made for 7 random cases of this sort (1 slower one had not ended, and may do worse). It changed none of 27 barriers by over 0.03 eV, and 1 more had a value in only one of the searches. Rearranged structures are only met by chance, and it met one over 0.1 eV below the usual search's lowest in none of those cases.", "In 4 random cases at steps, one more layer with a finer k-mesh and more vacuum changed barriers by a mean of 0.02 eV (4% of their mean size) and at most 0.05 eV, and adsorption energies by a mean of 0.01 eV (1% or less of their mean size) and at most 0.01 eV. It changed one case's Ehrlich–Schwoebel barriers by more, from +0.09 to -0.06 eV by a hop, and from -0.07 to -0.16 by exchange. Wider terraces weren't tried. "], "meanings": "An adsorption energy is from the clean slab and the free atom, and is negative where the atom binds. The terrace's hop runs along the step, between the first and second rows behind the edge's own. A barrier for descending counts from the lowest site at the brink, or from the terrace's if the brink has none. An Ehrlich–Schwoebel barrier is the descent's saddle less that of the terrace's hop. In an exchange the adatom takes the place of an atom of the edge, and pushes it out to the step's foot. Exchange on the terrace and along the foot isn't covered, though on some (100) faces it is the terrace's easier move.", "energies_eV": {"barrier for hopping on the terrace": {"r²SCAN+rVV10": 0.255, "PBEsol": 0.392, "RPBE": 0.291}, "barrier for hopping along the step's foot": {"r²SCAN+rVV10": 1.001, "PBEsol": 1.216, "RPBE": 1.041}, "barrier for descending by a hop": {"r²SCAN+rVV10": 0.553, "PBEsol": 0.73, "RPBE": 0.547}, "Ehrlich–Schwoebel barrier, by a hop": {"r²SCAN+rVV10": 0.153, "PBEsol": 0.079, "RPBE": 0.015}, "barrier for descending by exchange": {"r²SCAN+rVV10": 0.561, "PBEsol": 0.614, "RPBE": 0.535}, "Ehrlich–Schwoebel barrier, by exchange": {"r²SCAN+rVV10": 0.161, "PBEsol": -0.037, "RPBE": 0.003}, "energy at the step's foot, from the terrace": {"r²SCAN+rVV10": -1.497, "PBEsol": -1.579, "RPBE": -1.306}, "adsorption energy at the step's foot": {"r²SCAN+rVV10": -6.487, "PBEsol": -7.3, "RPBE": -5.65}}, "agreement_between_methods": ["The barrier for hopping along the step's foot spans 0.215 eV among these 3 methods, or 20% of their mean size.", "They disagree on the sign of the Ehrlich–Schwoebel barrier, by exchange.", "The adsorption energy at the step's foot spans 1.650 eV among these 3 methods, or 25% of their mean size.", "Of descent by a hop and descent by exchange, descent by exchange is lower in PBEsol, while the two lie within 0.02 eV in r²SCAN+rVV10 and RPBE."], "rates_per_second": {"about": "At 25, 100, 250 and 400 °C, for crossing one copy of that saddle from the site that its barrier counts from, by transition-state theory with no tunnelling or recrossing. Every method takes r²SCAN+rVV10's prefactors, which treat the adatom alone, on a held slab, as a quantum harmonic oscillator. The prefactors haven't been checked against measurements, and an error of 0.1 eV in a barrier changes a rate 49-fold at 25 °C and 5.6-fold at 400 °C.", "hopping on the terrace": {"prefactor": "2.4e12, 2.4e12, 2.4e12, 2.4e12 (from vibrations of 3.0, 3.1 and 5.8 THz at the site, and 3.9 and 5.9 THz across the saddle)", "r²SCAN+rVV10": "1.2e8, 8.6e8, 8.3e9, 2.9e10", "PBEsol": "5.6e5, 1.2e7, 4.0e8, 2.8e9", "RPBE": "2.9e7, 2.8e8, 3.7e9, 1.6e10", "fastest_over_slowest": "2.1e2, 71, 21, 11"}, "hopping along the step's foot": {"prefactor": "6.9e12, 6.8e12, 6.8e12, 6.8e12 (from vibrations of 4.0, 4.2 and 5.8 THz at the site, and 2.5 and 5.8 THz across the saddle)", "r²SCAN+rVV10": "8.3e-5, 2.1e-1, 1.5e3, 2.2e5", "PBEsol": "1.9e-8, 2.6e-4, 1.3e1, 5.3e3", "RPBE": "1.8e-5, 6.0e-2, 6.3e2, 1.1e5", "fastest_over_slowest": "4.3e3, 8.0e2, 1.2e2, 41"}, "descending by a hop": {"prefactor": "2.5e12, 2.5e12, 2.5e12, 2.4e12 (from vibrations of 3.0, 3.3 and 6.0 THz at the site, and 4.1 and 5.9 THz across the saddle)", "r²SCAN+rVV10": "1.1e3, 8.3e4, 1.2e7, 1.8e8", "PBEsol": "1.1e0, 3.4e2, 2.3e5, 8.4e6", "RPBE": "1.4e3, 1.0e5, 1.3e7, 2.0e8", "fastest_over_slowest": "1.2e3, 3.0e2, 58, 23"}, "descending by exchange": {"prefactor": "2.4e12, 2.4e12, 2.4e12, 2.4e12 (assumed to be that for hopping on the terrace, so these rates may be tenfold off or more)", "r²SCAN+rVV10": "7.8e2, 6.3e4, 9.4e6, 1.5e8", "PBEsol": "9.9e1, 1.2e4, 2.9e6, 6.0e7", "RPBE": "2.2e3, 1.4e5, 1.7e7, 2.3e8", "fastest_over_slowest": "22, 12, 5.8, 3.9"}}, "sites_and_saddles_in_r²SCAN+rVV10": {"terrace site": {"nearest_neighbours_A": "2 Ir at 2.46, 1 Ir at 2.47", "distance_beyond_the_edge's_row_A": -2.98, "height_over_the_edge's_row_A": 1.92, "most_displaced_atom_of_the_slab": "Ir, by 0.12 Å", "adatom's_Bader_charge_e": 0.34, "adatom's_Hirshfeld_moment_muB": 2.29, "cell's_moment_muB": 3.35, "change_in_the_work_function_eV": -0.59, "atoms_around_the_adatom_A": "Ru 0.00 0.00 0.00; Ir 1.44 -1.15 -1.63; Ir -1.44 -1.15 -1.63; Ir 0.00 1.28 -2.11; Ir 0.00 -3.33 -1.28; Ir 2.72 1.19 -2.14; Ir -2.72 1.19 -2.14; Ir 0.00 -0.77 -3.98"}, "saddle on the terrace": {"energy_over_the_terrace_site_eV": 0.255, "nearest_neighbours_A": "2 Ir at 2.41", "distance_beyond_the_edge's_row_A": -3.41, "height_over_the_edge's_row_A": 1.98, "most_displaced_atom_of_the_slab": "Ir, by 0.14 Å", "adatom's_Bader_charge_e": 0.36, "adatom's_Hirshfeld_moment_muB": 2.44, "cell's_moment_muB": 3.24, "change_in_the_work_function_eV": -0.62, "adatom's_rough_share_of_the_motion_along_the_path": 0.96, "atoms_around_the_adatom_A": "Ru 0.00 0.00 0.00; Ir -0.71 -1.63 -1.62; Ir 0.77 0.86 -2.11; Ir -1.97 0.75 -2.06; Ir 2.07 -1.51 -1.62; Ir 0.73 -3.77 -1.27; Ir -3.38 -1.53 -1.67; Ir -0.64 3.10 -2.59; Ir 3.46 0.76 -2.12"}, "site at the brink": {"energy_over_the_terrace_site_eV": -0.145, "nearest_neighbours_A": "2 Ir at 2.44, 1 Ir at 2.48", "distance_beyond_the_edge's_row_A": -0.61, "height_over_the_edge's_row_A": 1.9, "most_displaced_atom_of_the_slab": "Ir, by 0.09 Å", "adatom's_Bader_charge_e": 0.27, "adatom's_Hirshfeld_moment_muB": 1.98, "cell's_moment_muB": 2.65, "change_in_the_work_function_eV": -0.63, "atoms_around_the_adatom_A": "Ru 0.00 0.00 0.00; Ir 1.41 -1.03 -1.70; Ir -1.41 -1.03 -1.70; Ir 0.00 1.31 -2.10; Ir 2.73 1.23 -2.15; Ir -2.73 1.23 -2.15; Ir 0.00 -0.80 -3.97"}, "saddle of the descent by a hop": {"energy_over_the_terrace_site_eV": 0.408, "nearest_neighbours_A": "2 Ir at 2.38", "distance_beyond_the_edge's_row_A": 0.68, "height_over_the_edge's_row_A": 1.85, "most_displaced_atom_of_the_slab": "Ir, by 0.12 Å", "adatom's_Bader_charge_e": 0.29, "adatom's_Hirshfeld_moment_muB": 2.51, "cell's_moment_muB": 2.9, "change_in_the_work_function_eV": -0.69, "adatom's_rough_share_of_the_motion_along_the_path": 0.97, "atoms_around_the_adatom_A": "Ru 0.00 0.00 0.00; Ir -1.44 0.27 -1.87; Ir 1.44 0.27 -1.87; Ir 0.00 2.49 -2.34; Ir 0.00 0.48 -4.17; Ir -1.36 -1.80 -3.60; Ir 1.36 -1.80 -3.60"}, "saddle of the descent by exchange": {"energy_over_the_terrace_site_eV": 0.416, "nearest_neighbours_A": "1 Ir at 2.30, 1 Ir at 2.47, 1 Ir at 2.48", "distance_beyond_the_edge's_row_A": -0.32, "height_over_the_edge's_row_A": 1.24, "most_displaced_atom_of_the_slab": "Ir, by 1.41 Å, with its neighbours 1 Ru at 2.30, 1 Ir at 2.41, 1 Ir at 2.44 Å", "adatom's_Bader_charge_e": 0.27, "adatom's_Hirshfeld_moment_muB": 1.48, "cell's_moment_muB": 2.24, "change_in_the_work_function_eV": -0.25, "adatom's_rough_share_of_the_motion_along_the_path": 0.24, "atoms_around_the_adatom_A": "Ru 0.00 0.00 0.00; Ir -1.31 -1.69 -0.85; Ir 0.80 1.74 -1.57; Ir 2.15 -0.52 -1.12; Ir -1.89 1.65 -1.51; Ir 0.82 -0.36 -3.37; Ir -3.41 -0.53 -1.11; Ir -1.88 -0.37 -3.33; Ir -0.50 -2.72 -2.91"}, "site at the step's foot": {"energy_over_the_terrace_site_eV": -1.497, "nearest_neighbours_A": "2 Ir at 2.52, 2 Ir at 2.60, 1 Ir at 2.73", "distance_beyond_the_edge's_row_A": 2.26, "height_over_the_edge's_row_A": -0.0, "most_displaced_atom_of_the_slab": "Ir, by 0.07 Å", "adatom's_Bader_charge_e": 0.35, "adatom's_Hirshfeld_moment_muB": 1.84, "cell's_moment_muB": 2.29, "change_in_the_work_function_eV": -0.24, "atoms_around_the_adatom_A": "Ru 0.00 0.00 0.00; Ir 1.40 0.10 -2.09; Ir -1.40 0.10 -2.09; Ir -1.36 2.17 -0.42; Ir 1.36 2.17 -0.42; Ir 0.00 -2.14 -1.69; Ir 0.00 2.43 -2.68; Ir 2.73 -2.17 -1.76; Ir -2.73 -2.17 -1.76"}, "saddle along the step's foot": {"energy_over_the_terrace_site_eV": -0.496, "nearest_neighbours_A": "1 Ir at 2.41, 1 Ir at 2.65, 1 Ir at 2.75, 1 Ir at 2.76", "distance_beyond_the_edge's_row_A": 2.86, "height_over_the_edge's_row_A": -0.07, "most_displaced_atom_of_the_slab": "Ir, by 0.16 Å", "adatom's_Bader_charge_e": 0.42, "adatom's_Hirshfeld_moment_muB": 2.46, "cell's_moment_muB": 3.13, "change_in_the_work_function_eV": -0.32, "adatom's_rough_share_of_the_motion_along_the_path": 0.97, "atoms_around_the_adatom_A": "Ru 0.00 0.00 0.00; Ir -0.13 0.76 -2.29; Ir 1.25 -1.57 -1.74; Ir -1.47 -1.56 -1.74; Ir -0.12 2.71 -0.48; Ir 2.61 0.71 -2.15; Ir -2.86 0.71 -2.16; Ir 2.60 2.79 -0.48; Ir -2.84 2.79 -0.48; Ir -0.12 -3.90 -1.33"}}, "clean_surface": {"work_function_eV": {"r²SCAN+rVV10": 5.49, "PBEsol": 5.48, "RPBE": 5.22}}, "free_atom": {"moment_muB": {"r²SCAN+rVV10": 4.0, "PBEsol": 4.0, "RPBE": 4.0}}, "notes_on_the_results": {"doubts": ["The methods give the adatom unlike spins at its lowest site, with 1.8 μB in r²SCAN+rVV10, 0.4 μB in PBEsol and 1.1 μB in RPBE."]}, "run_times": ["r²SCAN+rVV10 relaxation of a bulk metal in the DFT code (1 atoms): 12 s on 8 vCPUs (AMD EPYC).", "r²SCAN+rVV10 relaxation of a clean slab (80 atoms): 1,100 s on 16 vCPUs (AMD EPYC).", "search for sites and paths on the learned potential PET-MAD-S v1.6.0 (81 atoms): 393 s on 8 vCPUs (AMD EPYC).", "r²SCAN+rVV10 single points that steer the search in the DFT code, 6 runs (81 atoms): 431 to 1,402 s each on 16 vCPUs (AMD EPYC, Intel Xeon, Intel Xeon 6975P-C).", "search for sites and paths on the learned potential PET-OMat-S v1.0.0, corrected to the DFT points so far, 4 runs (81 atoms): 120 to 288 s each on 8 vCPUs (AMD EPYC).", "r²SCAN+rVV10 points that settle a minimum, and its search for lower states, in the DFT code, 4 runs (81 atoms): 2,098 to 3,875 s each on 16 vCPUs (AMD EPYC 9755, Intel Xeon).", "convergence of a site or saddle in the DFT code, with no result as it ran out of memory, 4 runs: 936 to 2,449 s each on 16 vCPUs (AMD EPYC, Intel Xeon).", "r²SCAN+rVV10 points that settle a saddle, and its search for lower states, in the DFT code, 4 runs (81 atoms): 689 to 1,807 s each on 32 vCPUs (AMD EPYC, AMD EPYC 9755).", "r²SCAN+rVV10 single point of a clean slab, with the search for lower states, in the DFT code (80 atoms): 826 s on 16 vCPUs (AMD EPYC).", "r²SCAN+rVV10 states of a free atom in the DFT code (1 atoms): 60 s on 8 vCPUs (AMD EPYC).", "r²SCAN+rVV10 single points for the adatom's vibrations in the DFT code, 6 runs (81 atoms): 1,063 to 2,949 s each on 16 vCPUs (AMD EPYC, AMD EPYC 9755, Intel Xeon, Intel Xeon 6975P-C).", "PBEsol relaxation of a bulk metal in the DFT code (1 atoms): 8 s on 8 vCPUs (AMD EPYC).", "PBEsol relaxation of a clean slab, 2 runs (80 atoms): 39 to 290 s each on 16 vCPUs (AMD EPYC).", "PBEsol single point of a clean slab, with the search for lower states, in the DFT code (80 atoms): 305 s on 16 vCPUs (AMD EPYC).", "PBEsol states of a free atom in the DFT code (1 atoms): 14 s on 8 vCPUs (AMD EPYC).", "PBEsol points that settle a minimum, and its search for lower states, in the DFT code, 3 runs (81 atoms): 542 to 1,312 s each on 16 vCPUs (AMD EPYC, Intel Xeon, Intel Xeon 6975P-C).", "PBEsol points that settle a saddle, and its search for lower states, in the DFT code, 4 runs (81 atoms): 455 to 1,203 s each on 16 vCPUs (AMD EPYC, AMD EPYC 9755, Intel Xeon).", "RPBE relaxation of a bulk metal in the DFT code (1 atoms): 9 s on 8 vCPUs (AMD EPYC).", "RPBE relaxation of a clean slab, 2 runs (80 atoms): 39 to 423 s each on 16 vCPUs (AMD EPYC).", "RPBE single point of a clean slab, with the search for lower states, in the DFT code (80 atoms): 300 s on 16 vCPUs (AMD EPYC).", "RPBE states of a free atom in the DFT code (1 atoms): 16 s on 8 vCPUs (AMD EPYC).", "RPBE points that settle a minimum, and its search for lower states, in the DFT code, 3 runs (81 atoms): 427 to 710 s each on 16 vCPUs (AMD EPYC, Intel Xeon).", "RPBE points that settle a saddle, and its search for lower states, in the DFT code, 4 runs (81 atoms): 763 to 1,131 s each on 16 vCPUs (AMD EPYC 9755, Intel Xeon, Intel Xeon 6975P-C)."]}